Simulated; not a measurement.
{"formula": "Li3PrSe3", "space_group": "R-3", "property": "orbital make-up of the electronic states", "method": {"name": "r²SCAN, with Löwdin's projections of the states", "program": "our DFT code", "known_error": "In our tests on 61 crystals, our DFT code and VASP agreed within 0.05 eV on a centre and 1 point on a share nine times in ten, but another choice of orbitals often changes a share by 10 to 60% of itself, and typically moves a centre by 0.1 eV, or by 0.3 for an early metal's d and 0.7 for a metal's p."}, "notes": ["Our DFT code projects the states on free atoms' orbitals, made orthogonal by Löwdin's method, and our own script averages over energy, so counts and shares are approximate.", "A shell's centre is the mean energy of the middle 80% of its filled states, over all its element's atoms, and its marks are the means around their 10% and 90% points. Its count includes its share of the bonds, so a formally empty shell has one too.", "Energies are from the valence-band top, and states are counted down to −17 eV. A shell may have gaps between its marks, so its centre is a mean and needn't be a level. Weight in a distant band can pull a mark far out, and the centre too.", "The shares of the highest filled and the lowest empty state are means over any states that are degenerate with them. Those within 0.3 eV can differ, since a flatter band nearby can outweigh that state.", "The rest of the states lies in shells that aren't named, such as most elements' outer s, or in no orbital, as between the atoms. Most metals' empty p shells aren't projected on, so their neighbours' counts and shares take in part of that weight.", "The d shell of Pr is wide enough to take in part of the neighbours' states, so its weight in the filled states can be too high.", "These states are calculated without spin–orbit coupling, which would split Se 4p.", "The remaining notes are on the crystal's structure and ground state.", "Pr is calculated as trivalent, with its 4f electrons held in the core, so their moment and levels are left out. Its PAW file is pslibrary's, regenerated with an added f projector that was set by agreement with VASP.", "The gap in r²SCAN is usually too narrow, but the 4f levels that are left out, above all Pr's and Tb's, can really lie inside a wide gap, and make the real one narrower still."], "structure": {"cell": {"a": 7.431, "c": 20.785}, "sites": [["Li", "18f", 0.0085, 0.3111, 0.1228], ["Pr", "6c", 0, 0, 0.3338], ["Se", "18f", 0.0034, 0.3588, 0.9144]], "relaxed_in": "r²SCAN", "starting_structure": "a calculated one from the Alexandria database"}, "values": {"filled_shells": {"Pr 5d": {"electrons_per_atom": 1.8, "centre_eV": null, "lower_mark_eV": null, "upper_mark_eV": -0.9}, "Se 4p": {"electrons_per_atom": 5.0, "centre_eV": -1.39, "lower_mark_eV": -2.5, "upper_mark_eV": -0.4}}, "shares_within_0.3_eV_of_the_valence_band_top_percent": {"Se 4p": 96, "Pr 5d": 2, "the rest": 2}, "shares_within_0.3_eV_of_the_conduction_band_bottom_percent": {"Pr 5d": 77, "Se 4p": 11, "the rest": 13}, "shares_of_the_highest_filled_state_percent": {"Se 4p": 99, "the rest": 1}, "shares_of_the_lowest_empty_state_percent": {"Pr 5d": 78, "Se 4p": 9, "the rest": 14}}, "ground_state": {"method": "r²SCAN", "program": "our DFT code", "energy_above_hull_meV_per_atom": 19, "magnetic_order_without_4f_moments": "none"}, "notes_on_the_results": {"notes": ["Part of Pr 5d lies far down, among the s bands, which pull its lower mark down to −9.4 eV, and can pull its centre too, which comes out at −2.35 eV, so neither is given as a value."]}, "run_times": {"this_property": ["Our DFT code, r²SCAN single point with density of states (14 atoms, 4×4×4 k-mesh, 9×9×9 k-mesh for the density of states): 43 s on 16 vCPUs (Intel Xeon)."]}}